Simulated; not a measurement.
{"formula": "BaPdTeO6", "space_group": "P312", "property": "infrared spectrum", "method": {"name": "r²SCAN, from the harmonic vibrations at Γ and the Born charges", "program": "dft", "known_error": "In our tests of r²SCAN on 200 measured infrared and Raman lines of 41 crystals, half of the frequencies were within 1.6% and nine in ten within 7%, soft ones worst, but no intensity was compared with a measurement."}, "notes": ["By symmetry, the optical modes are 3A1, seen in Raman spectra alone; 5A2, seen in infrared spectra alone; and 8E, seen in both Raman and infrared spectra.", "Only a few kinds of bond are examined in naming a mode's motion, so it may also stretch others.", "The lines are at their harmonic, transverse frequencies. Stability away from Γ wasn't calculated. Intensities are areas, averaged over directions and for a mole of the formula as it's written. A relative one has the largest as 100, and is null where symmetry forbids the line. Brackets give the direction of the field that is absorbed. Only the main shares of the kinetic energy are given.", "The values leave out spin–orbit coupling.", "The remaining notes are on the crystal's structure and ground state.", "In our tests on compounds of Rh, Ir, Pd, Pt or Au with oxygen or a halogen, the gap in r²SCAN was typically 30 to 50% narrower than HSE06's, which may itself be too wide."], "values": {"infrared_active_lines": 13, "strongest_line_cm-1": 491, "its_intensity_km_per_mol": 2955, "total_intensity_km_per_mol": 4965, "highest_polar_longitudinal_frequency_cm-1": 678, "lines": [{"frequency_cm-1": 92, "symmetry": "E (⊥ c)", "relative_intensity": 4, "raman_active": true, "kinetic_energy": "Ba 70%"}, {"frequency_cm-1": 120, "symmetry": "A2 (∥ c)", "relative_intensity": 5, "raman_active": false, "kinetic_energy": "Ba 62%, O 23%"}, {"frequency_cm-1": 201, "symmetry": "A2 (∥ c)", "relative_intensity": 0, "raman_active": false, "kinetic_energy": "Te 53%, Pd 38%"}, {"frequency_cm-1": 215, "symmetry": "E (⊥ c)", "relative_intensity": 2, "raman_active": true, "kinetic_energy": "O 98%"}, {"frequency_cm-1": 244, "symmetry": "A2 (∥ c)", "relative_intensity": 0, "raman_active": false, "kinetic_energy": "O 83%"}, {"frequency_cm-1": 309, "symmetry": "A1", "relative_intensity": null, "raman_active": true, "kinetic_energy": "O 100%"}, {"frequency_cm-1": 313, "symmetry": "E (⊥ c)", "relative_intensity": 15, "raman_active": true, "kinetic_energy": "O 52%, Te 39%"}, {"frequency_cm-1": 323, "symmetry": "E (⊥ c)", "relative_intensity": 0, "raman_active": true, "kinetic_energy": "O 49%, Pd 40%"}, {"frequency_cm-1": 491, "symmetry": "E (⊥ c)", "relative_intensity": 100, "raman_active": true, "kinetic_energy": "O 82%, Pd 16%", "motion": "stretches Pd–O"}, {"frequency_cm-1": 549, "symmetry": "E (⊥ c)", "relative_intensity": 0, "raman_active": true, "kinetic_energy": "O 99%", "motion": "stretches Pd–O"}, {"frequency_cm-1": 560, "symmetry": "A2 (∥ c)", "relative_intensity": 0, "raman_active": false, "kinetic_energy": "O 92%", "motion": "stretches Pd–O and Te–O"}, {"frequency_cm-1": 571, "symmetry": "E (⊥ c)", "relative_intensity": 12, "raman_active": true, "kinetic_energy": "O 96%", "motion": "stretches Te–O"}, {"frequency_cm-1": 584, "symmetry": "A1", "relative_intensity": null, "raman_active": true, "kinetic_energy": "O 100%", "motion": "stretches Pd–O"}, {"frequency_cm-1": 615, "symmetry": "A2 (∥ c)", "relative_intensity": 22, "raman_active": false, "kinetic_energy": "O 74%", "motion": "stretches Te–O and Pd–O"}, {"frequency_cm-1": 662, "symmetry": "E (⊥ c)", "relative_intensity": 7, "raman_active": true, "kinetic_energy": "O 94%", "motion": "stretches Te–O"}, {"frequency_cm-1": 669, "symmetry": "A1", "relative_intensity": null, "raman_active": true, "kinetic_energy": "O 100%", "motion": "stretches Te–O"}]}, "structure": {"cell": {"a": 5.22, "c": 5.841}, "sites": [["Ba", "1a", 0, 0, 0], ["Pd", "1d", "1/3", "2/3", 0.5], ["Te", "1f", "2/3", "1/3", 0.5], ["O", "6l", 0.3798, 0.0095, 0.6873]], "relaxed_in": "r²SCAN", "starting_structure": "a calculated one from the Alexandria database"}, "ground_state": {"method": "r²SCAN", "program": "dft", "energy_above_hull_meV_per_atom": 0, "magnetic_order": "none"}, "notes_on_the_results": {"notes": ["The Born charges, as means over directions and each element's atoms, are 3.04 for Ba, 2.58 for Pd, 4.69 for Te and −1.72 for O. A line's dipole needn't follow from the mean Born charges, since their principal values run from 2.57 to 3.98 for Ba, from 1.37 to 3.18 for Pd, from 2.11 to 5.97 for Te and from −2.70 to −0.79 for O."]}, "run_times": {"this_property": ["r²SCAN DFPT Γ-point phonons, permittivity and Born charges with their ground state (9 atoms, 5×5×5 k-mesh, further k-points of its own for the field's response): 25 s on 16 vCPUs (AMD EPYC)."]}}